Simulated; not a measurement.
{"formula": "MnRh3Zn4", "space_group": "P4/mmm", "property": "electric field gradients and quadrupole couplings", "method": {"name": "r²SCAN", "program": "dft", "known_error": "In our tests on 74 crystals, none a known magnet or with a U, 83 quadrupole couplings lay typically 10% from the measured ones, but small ones can be far off, and in four salts with nearly degenerate d orbitals Fe's Mössbauer splittings were mostly 1.6 to 3 times too large."}, "notes": ["The gradients are for atoms at rest. Vzz is the tensor's principal value of largest size. A coupling is the size of eQVzz/h, for the isotope's tabulated quadrupole moment Q (Stone, IAEA, INDC(NDS)-0833, 2021). A site's number counts its element's sites in the structure's order.", "The gradients are those of the magnetic state, whose order, uneven filling of the orbitals or slight distortion can give a site a gradient or an asymmetry that the structure's symmetry forbids. Where it makes a site's atoms differ, the largest is given. An NQR line leaves out the hyperfine field of that order, which would split it.", "The remaining notes are on the crystal's structure and ground state.", "r²SCAN can give a metal moments that are too large, or that the real one lacks, and can choose the wrong order."], "caution": "The crystal's structure or ground state is in some doubt; see the notes after the results.", "structure": {"cell": {"a": 3.062, "c": 11.56}, "sites": [["Mn", "1a", 0, 0, 0], ["Rh", "1b", 0, 0, 0.5], ["Rh", "2g", 0, 0, 0.2443], ["Zn", "2h", 0.5, 0.5, 0.1308], ["Zn", "2h", 0.5, 0.5, 0.3756]], "relaxed_in": "r²SCAN", "starting_structure": "a calculated one from the Alexandria database"}, "values": {"sites": {"Mn": {"Vzz_1e21_V_per_m2": -4.94, "asymmetry": 0.0, "Vzz_axis": "along c (towards a neighbouring Rh)", "isotope": "55Mn", "quadrupole_coupling_size_MHz": 39.4, "highest_NQR_line_MHz": 11.8}, "Rh1": {"Vzz_1e21_V_per_m2": -2.02, "asymmetry": 0.0}, "Rh2": {"Vzz_1e21_V_per_m2": -1.34, "asymmetry": 0.0}, "Zn1": {"Vzz_1e21_V_per_m2": 1.19, "asymmetry": 0.0, "isotope": "67Zn", "quadrupole_coupling_size_MHz": 3.52, "highest_NQR_line_MHz": 1.06}, "Zn2": {"Vzz_1e21_V_per_m2": -0.21, "asymmetry": 0.0, "isotope": "67Zn", "quadrupole_coupling_size_MHz": 0.614, "highest_NQR_line_MHz": 0.184}}}, "ground_state": {"method": "r²SCAN", "program": "dft", "energy_above_hull_meV_per_atom": 52, "magnetic_order": "ferromagnetic", "kind_of_order_is_decided_in_this_method": false}, "notes_on_the_results": {"notes": ["By Löwdin's projections, Mn's d orbitals hold 5.68 electrons, and dxy + dx²−y² − (dxz + dyz)/2 − dz² is −0.06, with z along the axis of Vzz. These counts move charge from anions to cations, so they compare only between sites with like neighbours, and to about 0.03 electron. A positive imbalance makes Vzz more positive, but uneven p orbitals, which aren't counted, often outweigh it.", "At Rh1, Rh2, Zn1 and Zn2, a coarser mesh of k-points may change the gradient by up to a quarter, or by 0.04 × 10²¹ V/m² where it is small.", "The remaining notes are on the crystal's structure and ground state.", "The magnetic order is undecided, since the lowest states are too close to rank with confidence."]}, "run_times": {"this_property": ["r²SCAN single point with electric field gradients, 2 runs (8 atoms, spin-polarised): 37 s (1,734 k-points) and 57 s (3,610 k-points) on 16 vCPUs (AMD EPYC).", "r²SCAN single point (8 atoms, 1,024 k-points, spin-polarised): 2.1 min on 4 vCPUs (AMD EPYC).", "Together these used 33 vCPU-minutes."]}}